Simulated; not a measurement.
{"formula": "Ga2AsP", "space_group": "P-4m2", "property": "point defect", "of": {"defect": "C on P's site"}, "method": {"name": "HSE06 supercell at one k-point, with the atoms held where r²SCAN left them after a search in PBEsol, and corrected for its size", "program": "VASP 6.6.1, with our DFT code for the band gap and the permittivities, and pydefect 0.10.1 for the correction", "known_error": "Only two deep acceptors' levels were checked, which were 0.06 and 0.13 eV deeper than measured."}, "notes": ["Charges from +1 to −1 were calculated, in a supercell of 48 atoms whose images lie 10.4 Å apart. There, at one mean-value k-point, away from Γ, VASP relaxed eight defect structures with PBEsol, and then, with r²SCAN, the best at each charge that the defect held. A relaxation stops, often at its first step in the second functional, once it is predicted to gain under 4 meV more in the first or 8 meV in the second, and that gain is counted. One that runs out of steps may have up to 50 meV left. The size correction (after Kumagai and Oba) uses a static permittivity of 12.3.", "Only the nearest neighbours are listed, so longer bonds may be left out.", "A shallow level's depth isn't the hybrid's own, since the model takes its mass and permittivity from the study in r²SCAN.", "The remaining notes are on the crystal's structure and ground state.", "The gap in r²SCAN is typically 20 to 30% too narrow, by our tests."], "caution": "Some of these results are doubtful; see the notes after them.", "values": {"host_band_gap_eV": 1.89, "stable_charges": [0, -1], "transition_levels": [{"charges": "0/-1", "above_valence_band_eV": 0.03, "below_conduction_band_eV": 1.86, "kind": "shallow acceptor"}]}, "structure": {"cell": {"a": 3.929, "c": 5.559}, "sites": [["Ga", "2g", 0, 0.5, 0.2585], ["As", "1a", 0, 0, 0], ["P", "1c", 0.5, 0.5, 0.5]], "relaxed_in": "r²SCAN", "starting_structure": "an ordered model of a disordered alloy, made by putting other elements into a structure from the Materials Project or the Crystallography Open Database and relaxing it with the learned potential PET-OMat"}, "ground_state": {"method": "r²SCAN", "program": "our DFT code", "energy_above_hull_meV_per_atom": 8, "magnetic_order": "none"}, "notes_on_the_results": {"notes": ["VASP then ran HSE06 on two of the defect's structures and on the perfect cell, with the atoms held. Those are the states that were stable in r²SCAN or might become so, and the hybrid hasn't tested any other charge. The valence-band top is the perfect cell's highest level, moved by r²SCAN's step from its k-point to the true top, and the gap of 1.9 eV is HSE06's by our DFT code.", "As the Fermi level rises through the gap, the defect's charge goes from 0 to −1. (0/−1) is shallow: no deeper state of its hole was found, and a hydrogen-like model with a calculated band mass of 0.34 free-electron masses binds it by roughly 0.03 eV. No positive state was found to be stable in the gap.", "Counting from the valence-band top, the study from r²SCAN's energies, in the same gap, has (0/−1) shallow, about 0.03 eV from the valence-band top by a hydrogen-like model.", "At a charge of −1, it has 4 Ga at 2.04 Å, where P had 4 Ga at 2.38 Å.", "Another form of this crystal is 4 meV per atom lower, so this one may be unstable to a distortion that this supercell can't hold."]}, "run_times": {"this_property": ["Our DFT code, r²SCAN single point (4 atoms, 96 k-points): 5 s on 4 vCPUs (AMD EPYC).", "Our DFT code, HSE06 single point with band energies (4 atoms, 108 k-points, bands at 1 k-point): 13 s on 16 vCPUs (AMD EPYC).", "Our DFT code, r²SCAN single point with band energies (4 atoms, 216 k-points, bands at 4 k-points): 7 s on 4 vCPUs (AMD EPYC).", "Our DFT code, r²SCAN DFPT Γ-point phonons, permittivity and Born charges with their ground state (4 atoms, 245 k-points, 1,183-point k-mesh for the density and further k-points of its own for the field's response): 41 s on 4 vCPUs (AMD EPYC).", "pydefect, finite-size charge corrections, 8 runs: 2 to 3 s each on 4 vCPUs (AMD EPYC), summing to 17 s.", "Its runs, timed or not, include those on the perfect crystal, and the semilocal search for the defect's structures."]}}